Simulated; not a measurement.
{"material": "amorphous Ge₃₁Sb₁₁Te₅₈", "family": "selector and phase-change alloys", "design": {"base": "Te", "second": "Sb", "second_percent": 11, "third": "Ge", "third_percent": 31, "fourth": null, "fourth_percent": 0}, "nominal_atomic_percent": {"Ge": 31.0, "Sb": 11.0, "Te": 58.0}, "method": "A learned potential (a NEP) cooled 6 melts of about 100 atoms (starting temperature 1200 K) at 0.7 to 2.1 K/ps, under 0.3 GPa, and another, PET-MAD, annealed them. r²SCAN+rVV10 then relaxed each glass's atoms and volume at 0 K. The melts were cooled under a load, which was chosen to bring six trial glasses near their measured densities. So fast a quench leaves more disorder than a real glass has, and the composition may really crystallise or unmix. The cells were relaxed in r²SCAN+rVV10 at one k-point, without spin, first by VASP and then more tightly by our DFT code, which moved a cell's atoms by up to 0.33 Å. The density, the neighbours, the spectrum and HSE06's levels are our DFT code's, of the cells as it left them. The moduli, the formation energy and any dielectric constant are VASP's, of the cells as VASP had left them. A cell counts as relaxed if no force is over 0.15 eV/Å. A learned potential proposes how the ions follow a strain or a field, and directions in which it slides are pinned. That can leave one cell's modulus a fifth too high. The moduli are Voigt's averages, an upper bound. Neighbours are counted within 0.4 Å of the sum of their covalent radii but not across four-membered rings, and their means are over the atoms. The mean bond length averages each kind of bond's median. The formation energy is from the elements' crystals and molecules, whose runs had their own cutoff and k-meshes, with no correction. The electrons' responses are plain r²SCAN's. The spectrum is our DFT code's, of independent electrons on a 2×2×2 mesh, with the empty bands raised by HSE06's shift. Tauc's line is fitted where α is 100,000 to 400,000 per cm. The index is at 1550 nm, from that spectrum alone. The index leaves out the defects' absorption, below the Tauc gap or under 0.25 eV in r²SCAN. A nearly gapless cell's index can be a fifth from the others'. The gap between a cell's HSE06 levels is left out where its gap at Γ in r²SCAN+rVV10 is under 0.25 eV, as such a cell may have a lower state with spin. In plain r²SCAN the mean gap of the cells whose HSE06 gaps are given is 0.35 eV at Γ, but 0.15 eV on the spectrum's mesh, so a gap at Γ can overstate a cell's band gap.", "check_against_measurements": {"summary": "Against measurements on chalcogenide films and glasses, this method's mean error, and its root-mean-square error in a change, were: density 3% low and 4% (32 cases, and 1 with no value); Young's modulus 14% low and 20% (32 cases); index 7% high and 11% (18 cases); dielectric constant κ 4% high and 24% (8 cases, and 2 with no value); Tauc gap 22% low and 29% (27 cases). Over amorphous materials of all sorts, they were 1% high and 2% for 50 bond lengths, and 1% high and 13% for 53 coordination numbers. Between like materials the Tauc gap did no better than predicting no change. There were too few cases to judge dielectric constant κ. No formation energy or thermal conductivity was compared. The check didn't have our DFT code's relaxation, spectra and levels, so the errors with those are untested.", "properties": {"density": {"bar": "met", "least_change_taken_as_resolved": "10%"}, "Young's modulus": {"bar": "missed, with an error in a change of 20%, against a bar of 13% and 44% for predicting no change", "least_change_taken_as_resolved": "22%"}, "refractive index": {"bar": "missed, with an error in a change of 11%, against a bar of 3.5% and 22% for predicting no change", "least_change_taken_as_resolved": "13%"}, "mean bond length": {"bar": "missed, with an error in a change of 2.7% among films, against a bar of 2% and 22% for predicting no change", "least_change_taken_as_resolved": "4%"}, "mean coordination number": {"bar": "missed, with an error in a change of 13% (15% among films), against a bar of 10% and 69% for predicting no change", "least_change_taken_as_resolved": "17%"}}, "failed": {"Tauc gap, between like materials": "an error in a change of 29%, against a bar of 9% and 24% for predicting no change"}}, "density_g_per_cm3": {"mean": 5.653, "standard_error": 0.014, "cells": 6}, "youngs_modulus_gpa": null, "refractive_index": {"mean": 4.821, "standard_error": 0.04, "cells": 6}, "tauc_gap_ev": {"mean": 0.505, "standard_error": 0.03, "cells": 6}, "mean_coordination": {"mean": 2.851, "standard_error": 0.019, "cells": 6}, "mean_bond_length_angstrom": {"mean": 2.761, "standard_error": 0.011, "cells": 6}, "formation_energy_ev_per_atom": {"mean": 0.039, "standard_error": 0.002, "cells": 6}, "reuss_lower_bound_on_youngs_modulus_gpa": null, "neighbours": {"Ge": {"Ge": {"number": 0.378, "median_distance_angstrom": 2.527}, "Sb": {"number": 0.054, "median_distance_angstrom": 2.772}, "Te": {"number": 3.038, "median_distance_angstrom": 2.712}}, "Sb": {"Ge": {"number": 0.152, "median_distance_angstrom": 2.772}, "Sb": {"number": 0.091, "median_distance_angstrom": 2.948}, "Te": {"number": 3.136, "median_distance_angstrom": 2.912}}, "Te": {"Ge": {"number": 1.624, "median_distance_angstrom": 2.712}, "Sb": {"number": 0.598, "median_distance_angstrom": 2.912}, "Te": {"number": 0.197, "median_distance_angstrom": 2.869}}}, "spectrum": {"note": "Near and below the gap it includes the defect states that so fast a quench leaves. There one cell's transition can dominate, and so coarse a mesh can exaggerate it. Points that those lowest transitions dominate are left out.", "photon_energy_ev": [1.0, 1.5, 2.0, 2.5, 3.0, 3.5], "epsilon_2": [9.357, 14.405, 18.158, 19.438, 18.522, 16.377]}, "each_cells_hse06_gap_between_levels_at_gamma_ev": [0.369, null, null, 0.564, 0.741, 0.368], "hse06_shift_of_the_spectrum_ev": 0.244, "each_cells_refractive_index": [4.834, 4.75, 4.66, 4.934, 4.909, 4.86], "notes_on_the_results": {"why_null": "Values of youngs_modulus_gpa and reuss_lower_bound_on_youngs_modulus_gpa that aren't known to be sound are left out.", "remarks": ["4 of the 6 melts showed Bragg peaks at first, and ended amorphous only when cooled again, faster.", "Cell 1 gave no response to a field. As VASP had left it, its gap in r²SCAN is under 0.25 eV, which is too narrow for a finite field.", "Cell 2 gave no response to a field. As VASP had left it, its gap in r²SCAN is under 0.25 eV, which is too narrow for a finite field.", "Cell 3 gave no response to a field. As VASP had left it, its gap in r²SCAN is under 0.25 eV, which is too narrow for a finite field.", "Cell 4 gave no response to a field. As VASP had left it, its gap in r²SCAN is under 0.25 eV on the spectrum's finer mesh, which is too narrow for a finite field, and its response is left out.", "HSE06's highest filled and lowest empty levels at Γ may be a defect's.", "HSE06's shift is how much further apart it puts the six levels on each side of the gap, on average, than r²SCAN does.", "Tauc's line is fitted to the cells' mean r²SCAN spectrum of independent electrons, raised by HSE06's shift, where α is 100,000 to 400,000 cm⁻¹.", "The cells that have a spectrum have a mean density of 5.653 g/cm³.", "These cells' mean spectrum absorbs at the index's wavelength (α is about 60,000 cm⁻¹), so that figure is the real part."]}, "run_times": ["melt and quench on a learned NEP in LAMMPS, and an anneal on PET-MAD-S 1.6, 6 runs (96 to 104 atoms): 940 to 1,360 s each on 4 vCPUs (AMD EPYC).", "r²SCAN+rVV10 relaxation in our DFT code, 6 runs (96 to 104 atoms): 97 to 250 s each on 8 vCPUs (AMD EPYC, Intel Xeon).", "r²SCAN optical spectrum and HSE06 levels in our DFT code, 6 runs (96 to 104 atoms): 106 to 151 s each on 16 vCPUs (AMD EPYC)."]}